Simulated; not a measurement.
{"formula": "Ba2P2S6", "space_group": "P2_1/c", "property": "relaxed structure and formation energy", "method": {"name": "r²SCAN+rVV10", "program": "dft", "known_error": "On compounds with a large volume per atom in our tests, it missed measured formation enthalpies by 0.06 eV per atom and volumes by 1.7% on average. Its competing phases and elements may have used any of our builds. Put on one zero, their energies agreed within 0.13 meV per atom in nine of ten, but about one magnetic run in fifty ended in another state."}, "notes": ["A learned potential took the relaxation's first steps, and DFT finished it. No distortion of lower symmetry was looked for, except any that an order of spins or orbitals brings, so the crystal may be unstable against one.", "The hull is built from a list of measured and predicted phases of these elements, in the same method. Most of those were relaxed by a learned potential and then loosely by DFT, which in a few left the potential's cell as it was.", "A label such as S1 counts that element's sites, in the structure's order.", "The formation energy is relative to bcc Ba, black P (measured enthalpies usually start from red P or else from white P, which lies higher) and orthorhombic S₈.", "Our list of phases has no other structure of this formula, so none was compared.", "The gap in r²SCAN+rVV10 is typically 20 to 30% too narrow, by our tests."], "values": {"formation_energy_eV_per_atom": -1.403, "energy_above_hull_meV_per_atom": 0, "cohesive_energy_eV_per_atom": 4.4, "band_gap_eV": 3.55, "gap_is_direct": true, "least_direct_gap_eV": 3.55, "density_g_per_cm3": 3.44, "volume_Å3_per_atom": 25.51, "magnetic_order": "none", "dimensions_of_bonding": 3, "is_polar": false, "nearest_neighbours_Å": {"P–S": 2.02, "Ba–S": 3.22}, "neighbours": {"Ba": "9 S at 3.22 to 3.56 Å", "P": "3 S (1 at 2.02 and 2 at 2.03 Å) and 1 P at 2.23 Å", "S1": "1 P at 2.03 Å and 3 Ba (1 at 3.22, 1 at 3.24 and 1 at 3.30 Å)", "S2": "1 P at 2.03 Å and 3 Ba (1 at 3.28, 1 at 3.31 and 1 at 3.35 Å)", "S3": "1 P at 2.02 Å and 3 Ba (1 at 3.25, 1 at 3.35 and 1 at 3.56 Å)"}, "shortest_distances_of_other_pairs_Å": {"Ba–P": 3.81}, "lowest_mixture_of_other_formulas": [{"formula": "Ba3P2S8", "space_group": "P2_1/c", "share_of_atoms": 0.867, "formation_energy_eV_per_atom": -1.516, "structure_is_from": "the Materials Project"}, {"formula": "PS", "space_group": "P2_1/c", "share_of_atoms": 0.133, "formation_energy_eV_per_atom": -0.182, "structure_is_by_analogy": true}], "energy_above_that_mixture_meV_per_atom": -64}, "measured": ["Measured at an unlisted temperature: a = 6.737 Å, b = 7.580 Å, c = 11.915 Å and β = 123.25° (Jörgens et al., Zeitschrift für anorganische und allgemeine Chemie 629, 429, 2003; COD 1536180). The relaxed volume is 0.2% larger. In the measured cell, the relaxed fractional coordinates put every atom within 0.02 Å of its measured place.", "Measured: band gap 4.3 eV (powder, 295 K, UV-vis diffuse reflectance).", "Measured: volume 25.44 Å³/atom (diffraction)."], "structure": {"cell": {"a": 6.738, "b": 7.568, "c": 11.951, "beta": 123.17}, "sites": [["Ba", "4e", 0.2103, 0.0932, 0.2497], ["P", "4e", 0.1067, 0.6154, 0.061], ["S", "4e", 0.1369, 0.2054, 0.9622], ["S", "4e", 0.283, 0.7023, 0.9784], ["S", "4e", 0.3136, 0.5265, 0.2508]], "relaxed_in": "r²SCAN+rVV10", "before_relaxation": {"source": "a measured one from the Crystallography Open Database", "space_group": "P2_1/c", "cell": {"a": 6.737, "b": 7.58, "c": 11.915, "beta": 123.25}, "sites": [["Ba", "4e", 0.2102, 0.0926, 0.2492], ["P", "4e", 0.1066, 0.6138, 0.061], ["S", "4e", 0.1352, 0.2068, 0.9613], ["S", "4e", 0.2822, 0.7012, 0.9783], ["S", "4e", 0.3139, 0.5251, 0.2511]]}}, "notes_on_the_results": {"notes": ["Through its 9 S, Ba shares faces with 2 Ba, edges with 2 Ba and 3 P, and corners with 8 Ba and 3 P. Through its 3 S, P shares edges with 3 Ba, and corners with 3 Ba.", "The PS in the mixture lies 24 meV per atom below a measured form, which is in space group C2/c (COD 2106562).", "No moments survive from a start with parallel spins.", "The band gap is direct, at the zone-boundary point k = (0.5, 0, 0). Here k is in the reciprocal axes of the conventional cell."]}, "run_times": {"relaxation_and_ground_state": ["r²SCAN+rVV10 single point, 2 runs (20 atoms): 9 s (24 k-points, spin-polarised) and 9 s (72 k-points) on 16 vCPUs (AMD EPYC).", "r²SCAN+rVV10 relaxation (20 atoms, 24 k-points, 6 steps): 10 s on 16 vCPUs (AMD EPYC).", "r²SCAN+rVV10 single point with band energies, 2 runs (20 atoms, 24 k-points): 9 s (bands at 31 k-points) and 12 s (bands at 52 k-points) on 16 vCPUs (AMD EPYC).", "Together these used 13 vCPU-minutes."]}}